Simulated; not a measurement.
{"formula": "MgZnSeS", "space_group": "P3m1", "property": "point defect", "of": {"defect": "Al on Mg's site"}, "method": {"name": "DD-RSH-CAM supercell at one k-point, with the atoms held where r²SCAN left them after a search in PBEsol, and corrected for its size", "program": "VASP 6.6.1, with our DFT code for the band gap and the permittivities, and pydefect 0.10.1 for the correction", "known_error": "Seventeen donors' levels were 0.19 eV from measured ones on average, but the six deeper than 0.1 eV were 0.4 off and the worst 1.7."}, "notes": ["Charges from +1 to −1 were calculated, in a supercell of 48 atoms whose images lie 10.4 Å apart. There, at one mean-value k-point, away from Γ, VASP relaxed eleven defect structures with PBEsol, and then, with r²SCAN, the best at each charge that the defect held. A relaxation stops, often at its first step in the second functional, once it is predicted to gain under 4 meV more in the first or 8 meV in the second, and that gain is counted. One that runs out of steps may have up to 50 meV left. The size correction (after Kumagai and Oba) uses a static permittivity of 7.8 to 8.2 by axis.", "Only the nearest neighbours are listed, so longer bonds may be left out.", "A shallow level's depth isn't the hybrid's own, since the model takes its mass and permittivity from the study in r²SCAN.", "The remaining notes are on the crystal's structure and ground state.", "The gap in r²SCAN is typically 20 to 30% too narrow, by our tests."], "structure": {"cell": {"a": 3.995, "c": 6.586}, "sites": [["Mg", "1a", 0, 0, 0], ["Zn", "1b", "1/3", "2/3", 0.4793], ["Se", "1b", "1/3", "2/3", 0.8512], ["S", "1a", 0, 0, 0.3727]], "relaxed_in": "r²SCAN", "starting_structure": "a calculated one from the Open Quantum Materials Database"}, "values": {"host_band_gap_eV": 3.65, "stable_charges": [1, 0], "transition_levels": [{"charges": "+1/0", "above_valence_band_eV": 3.61, "below_conduction_band_eV": 0.04, "kind": "shallow donor"}]}, "ground_state": {"method": "r²SCAN", "program": "our DFT code", "energy_above_hull_meV_per_atom": 86, "magnetic_order": "none"}, "notes_on_the_results": {"notes": ["VASP then ran DD-RSH-CAM on three of the defect's structures and on the perfect cell, with the atoms held. Those are the states that were stable in r²SCAN or might become so, and the hybrid hasn't tested any other charge. The valence-band top is the perfect cell's highest level, moved by r²SCAN's step from its k-point to the true top, and the gap of 3.7 eV is DD-RSH-CAM's by our DFT code. DD-RSH-CAM's share of exact exchange falls from 100% at short range to 20% at long range, which is the inverse of the crystal's electronic permittivity, and is half way between at 0.4 Å.", "As the Fermi level rises through the gap, the defect's charge goes from +1 to 0. (+1/0) is shallow: no deeper state of its electron was found, and a hydrogen-like model with a calculated band mass of 0.21 free-electron masses binds it by roughly 0.044 eV. No negative state was found to be stable in the gap (though the crossing (+1/−1) lies only 0.36 eV inside the conduction band).", "Counting from the valence-band top, the study from r²SCAN's energies, in HSE06's gap of 2.9 eV, has (+1/0) shallow, about 0.044 eV from the conduction-band bottom by a hydrogen-like model.", "At a charge of +1, it has 1 S at 2.31 Å and 3 Se at 2.38 Å, where Mg had 1 S at 2.45 Å and 3 Se at 2.51 Å.", "In DD-RSH-CAM some of the charge is in a band at a charge of 0, so that state is left out.", "These further numbers aren't settled. A state at a charge of 0 isn't counted, since some of the charge is in a band. If it is counted, then by DD-RSH-CAM's own states, at +1, 0 and −1, (+1/0) lies 0.39 eV inside the conduction band. The energy of so spread an electron depends on the cell. At its one k-point, the perfect crystal's lowest empty level lies 1.02 eV above the conduction-band bottom, and the electron gains up to 0.36 eV by exchange with itself."]}, "run_times": {"this_property": ["Our DFT code, r²SCAN DFPT permittivity and Born charges with their ground state (4 atoms, 196 k-points, further k-points of its own for the field's response): 21 s on 4 vCPUs (AMD EPYC).", "Our DFT code, RPA@r²SCAN dielectric matrix at one q-point with its ground state (4 atoms, 9 k-points, 817 empty bands, 150 eV screening cutoff): 12 s on 4 vCPUs (AMD EPYC).", "Our DFT code, DD-RSH-CAM single point (4 atoms, 144 k-points): 16 s on 16 vCPUs (AMD EPYC).", "Our DFT code, r²SCAN single point (4 atoms, 144 k-points): 6 s on 4 vCPUs (AMD EPYC).", "Our DFT code, HSE06 single point (4 atoms, 144 k-points): 11 s on 16 vCPUs (AMD EPYC).", "Our DFT code, r²SCAN single point with band energies (4 atoms, 243 k-points, bands at 4 k-points): 6 s on 4 vCPUs (AMD EPYC).", "Our DFT code, r²SCAN DFPT Γ-point phonons, permittivity and Born charges with their ground state (4 atoms, 196 k-points, further k-points of its own for the field's response): 20 s on 4 vCPUs (AMD EPYC).", "pydefect, finite-size charge corrections, 12 runs: 2 to 3 s each on 4 vCPUs, summing to 28 s.", "Its runs, timed or not, include those on the perfect crystal, and the semilocal search for the defect's structures."]}}